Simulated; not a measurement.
{"formula": "TlGdMnSe3", "space_group": "Cmcm", "property": "magnetic ordering temperature, exchange couplings and magnons", "method": {"name": "r²SCAN linear response, with a classical Monte Carlo", "program": "The DFT code and UppASD 6.0.2", "known_error": "On insulators it came within a fifth of the measured ordering temperature for 10 of 16 in our first test, but within a quarter for only 3 of 11 in a second, where it gave 0.5 to 5 times the measured one."}, "notes": ["These values belong to the calculated collinear order, which may well not be the real one, and another order would have others.", "The spins are turned slightly, with all the electrons free to relax, and the energy is mapped on E = −Σ J e·e over pairs of unit vectors, so a positive J favours parallel spins.", "The response is on a k-mesh of 45 points, with 252 empty bands and a smearing of 0.05 eV.", "The model leaves out anisotropy, which can hold a collinear order against a small gain.", "The Curie–Weiss temperature is much rougher than an ordering temperature, and can have the wrong sign where couplings compete.", "A coupling's neighbours are the number of such pairs that an atom of its first site has, on average.", "For Cr, Mn, Fe and Ni, r²SCAN's couplings are about 1.1 to 1.7 times too strong (judging by Alaei et al., arXiv:2504.15764). Classical spins order too low, which partly hides that in the temperature.", "The values leave out spin–orbit coupling.", "The remaining notes are on the crystal's structure and ground state.", "Without a U, the gap in r²SCAN+rVV10 of a compound with moments on an open d shell can be several times too narrow.", "r²SCAN+rVV10 can choose the wrong magnetic order, or give one to a crystal that really has none."], "caution": "Some of these results are doubtful; see the notes after them.", "structure": {"cell": {"a": 4.16, "b": 14.211, "c": 11.08}, "sites": [["Tl", "4c", 0, 0.2531, 0.25], ["Gd", "4a", 0, 0, 0], ["Mn", "4c", 0, 0.5421, 0.25], ["Se", "4c", 0, 0.9375, 0.25], ["Se", "8f", 0, 0.3666, 0.5594]], "relaxed_in": "r²SCAN+rVV10", "starting_structure": "a calculated one from the Open Quantum Materials Database"}, "values": {"neel_temperature_K": null, "mean_field_temperature_K": null, "curie_weiss_temperature_K": -160, "model_keeps_the_order": false, "magnon_bandwidth_meV": null, "mean_spins_with_what_they_induce_μB": {"Gd": 6.99, "Mn": 4.85}, "chief_couplings": [{"pair": "Gd–Mn", "distance_Å": 3.52, "neighbours": 4, "spins": "half opposed", "J_meV": -4.2}, {"pair": "Gd–Gd", "distance_Å": 4.16, "neighbours": 2, "spins": "opposed", "J_meV": -0.5}, {"pair": "Mn–Mn", "distance_Å": 4.16, "neighbours": 2, "spins": "opposed", "J_meV": -20.6}, {"pair": "Mn–Mn", "distance_Å": 5.67, "neighbours": 2, "spins": "parallel", "J_meV": -4.0}, {"pair": "Mn–Mn", "distance_Å": 7.03, "neighbours": 4, "spins": "opposed", "J_meV": -5.6}, {"pair": "Mn–Mn", "distance_Å": 8.36, "neighbours": 4, "spins": "half opposed", "J_meV": -0.7}]}, "ground_state": {"method": "r²SCAN+rVV10", "program": "dft", "energy_above_hull_meV_per_atom": 34, "magnetic_order": "antiferromagnetic"}, "notes_on_the_results": {"notes": ["In this calculation it is an insulator.", "All of one atom's couplings add up to: Gd +2.85, Mn +56.9 meV. In such a sum each counts as positive where it favours this order. The model fades them out between 7 and 14 Å, and each sum is of the faded ones, though the chief couplings are given whole. In the model, parallel spins lie 42 meV per spin above this order, with the structure held.", "Cooled in UppASD, the model ends in a spiral or canted state, 0.16 meV per spin below this order. That gain is 1.1% of the cooled state's energy. In that state the Gd–Mn pairs at 3.52 Å that are parallel in this order have a mean cosine of −0.14, and the Gd–Mn pairs at 3.52 Å that are opposed in this order have a mean cosine of −0.14.", "In a classical Monte Carlo (UppASD) the cooled state orders at 39 K, against 216 K in mean field. Since that state isn't the collinear order that was calculated, neither of its temperatures is given as a value. Couplings from small turns may not hold so far from the calculated order, so they suggest only that turning some spins would lower it. In one direction its order has next to no stiffness, since its layers or chains are hardly coupled or since couplings cancel, and a lone layer or chain of such spins never quite orders. So the Monte Carlo's figure is only an estimate: the temperature at which the order spreads across the finite sample that was simulated, or across one of its layers. Whether and where the real crystal orders would depend on its anisotropy and on quantum fluctuations, which are left out.", "With the same couplings, quantum spins that all had one S would have mean-field and Curie–Weiss temperatures (S + 1)/S times as large as these classical ones. But the model's moments differ in size, and if the real spins do too, no such factor holds.", "The remaining notes are on the crystal's structure and ground state.", "In its magnetic order, a distortion shifts atoms by up to 0.01 Å, which is averaged out in the structure that is given."]}, "run_times": {"this_property": ["r²SCAN single point (24 atoms, 24 k-points, spin-polarised, light settings): 29 s on 16 vCPUs (Intel Xeon).", "r²SCAN single point with exchange couplings (24 atoms, 45 k-points, spin-polarised): 27 min on 32 vCPUs (Intel Xeon).", "UppASD, classical Heisenberg Monte Carlo temperature scan with the model's ground state and spin waves (8 spins and 528 couplings per cell, supercells of some thousands of spins): 68 s on 16 vCPUs (Intel Xeon).", "Together these used 15 vCPU-hours."]}}